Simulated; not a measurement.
{"fragment": "CH3Cl", "formula": "CH3Cl", "face": "IrSi(011)", "about": "Part of a network of reactions for the thermal atomic layer deposition of IrSi on itself. The slab was cut from the crystal at rev-vdW-DF2's lattice (a = 5.556, b = 3.295, c = 6.265 Å), and is 7.4 Å thick, with its lowest 50% of atoms held and Si outermost. In rev-vdW-DF2 it had the lowest surface energy, by only 1 to 3%, of 38 endings of 9 low-index faces that aren't polar, each in its smallest cell, at chemical potentials midway between those of the film's equilibria with its two neighbouring solids. In rev-vdW-DF2's tests of this slab with Cl, CO and an adatom, a finer k-mesh than the energies' moved an energy of adsorption by up to 0.03 eV (1.6%), and more held layers by 0.07 eV (4.1%), where the percentages are of those energies' mean size.", "method": "Plane-wave PAW DFT. rev-vdW-DF2 made the structures and vibrations, from starts that learned potentials proposed, and r²SCAN+rVV10, optB88-vdW and RPBE are single points on those structures. optB88-vdW is close kin to rev-vdW-DF2, so their agreement shows little, and RPBE has no dispersion, so it binds large fragments too weakly. A star marks what is adsorbed. Each fragment is alone in its cell on a clean face, where a film that grows is crowded and rough. Energies are electronic, with no zero-point energy unless they say so. The slab is Ir48Si48, with its lowest 48 atoms held, in a cell of 1.57 nm² by 25 Å, with a dipole correction. Its k-mesh is 2×2 shifted for structures and 2×2 shifted for energies, which are extrapolated from a Gaussian smearing of 0.2 eV. Each energy had a search for lower electronic states. rev-vdW-DF2's also tested for a magnet, and the other methods have spin only where it found one. Free molecules and solids were relaxed in rev-vdW-DF2 too, in cells and meshes of their own, and each method has one cutoff for them and the slab. Atoms count as bonded within 1.22 times the sum of their covalent radii plus 0.1 Å, and hollows of different stacking aren't told apart. Wavenumbers are with the slab held still, so by the reduced mass the stretch of a bond to one of its atoms is too low, by up to about half where that atom is much the lighter.", "search": "The learned potential PET-MAD relaxed 40 starts, which were made by docking it at random sites. It then tried 16 changes to the lowest. Another learned potential relaxed 96 more starts. DFT relaxed 5 of the proposed structures.", "known_errors": ["Against 9 binding energies of H, O and small molecules on Ru, Rh and Ir, derived from measurements, the mean absolute error was 0.33 eV (29% of the mean size) in rev-vdW-DF2, 0.49 (43%) in r²SCAN+rVV10, 0.33 (29%) in optB88-vdW and 0.29 (25%) in RPBE. In rev-vdW-DF2, all of them were too strong. RPBE's error is mostly that of NH₃ and two alkanes, which it binds too weakly or not at all. In rev-vdW-DF2, 7 differences between them of over 0.2 eV (0.61 on average) were 25% off, and 100% had the right sign. So rev-vdW-DF2 missed our pass mark (0.2 eV and 25%, with differences under 50% off and 85% right in sign). Trends between faces are barely tested. No measured case had a halogen, a precursor or a large ligand, or was on Mo or a compound.", "A random 75 early fragments were searched again, about three times as hard and from another seed. In rev-vdW-DF2 that found a state over 0.1 eV lower (3% of a mean formation energy) in 6 of them, by at most 0.8 eV. The larger ones among them had had about 50 to 65 starts on PET-MAD, where later ones have 112."], "adsorption_energy_eV": {"reaction": "CH3Cl(g) → CH3Cl*", "rev-vdW-DF2": -0.48, "r²SCAN+rVV10": -0.6, "optB88-vdW": -0.49, "RPBE": 0.06, "range": "0.66 eV, 162% of their mean size (0.12 eV without RPBE)", "signs": "differ, but only by RPBE's"}, "formation_energy_eV": {"reaction": "CH4(g) + HCl(g) → CH3Cl* + H2(g)", "rev-vdW-DF2": 0.37, "r²SCAN+rVV10": 0.34, "optB88-vdW": 0.33, "RPBE": 0.99, "range": "0.66 eV, 130% of their mean size (0.04 eV without RPBE)", "signs": "agree"}, "desorption": {"about": "Whole, by detailed balance with an ideal gas, assuming that every collision sticks with no barrier, on 15 sites a nm². It may react sooner. The adsorbate's atoms vibrate harmonically on a rigid slab, with imaginary modes and those under 50 cm⁻¹ raised to that, which understates the entropy of what is loosely bound.", "°C": [200, 300, 400], "rev-vdW-DF2_zero_point_change_on_adsorbing_eV": 0.02, "free_energy_of_adsorption_at_10_Pa_eV": {"rev-vdW-DF2": [0.59, 0.8, 1.0], "r²SCAN+rVV10": [0.47, 0.68, 0.88], "optB88-vdW": [0.58, 0.79, 0.99]}, "log10_rate_constant_per_s": {"rev-vdW-DF2": [10.3, 11.0, 11.5], "r²SCAN+rVV10": [9.0, 10.0, 10.6], "optB88-vdW": [10.2, 10.9, 11.4], "range": [1.3, 1.0, 0.9]}, "unbound_at_this_structure_or_too_weakly_bound_for_a_rate_in": ["RPBE"]}, "in_rev-vdW-DF2": {"bonded": "Cl to 1 Si", "bonds_to_the_slab_Å": {"Cl5–Si(s)": [2.59]}, "own_bonds_Å": {"C1–H2": 1.09, "C1–H3": 1.1, "C1–H4": 1.1, "C1–Cl5": 1.81}, "bader_charge_e": 0.04, "bader_charges_e": {"C1": 0.09, "H2": 0.06, "H3": 0.08, "H4": 0.08, "Cl5": -0.28}, "work_function_eV": {"clean": 4.95, "with_it": 4.51}, "largest_move_of_a_slab_atom_Å": 0.04, "wavenumbers_cm-1": "33 53 58 92 119 142 649 995 1002 1316 1403 1414 2954 3059 3091", "poses_and_their_eV_above_it_on_the_structures_mesh": [["Cl to 1 Si", 0.0], ["Cl to 1 Si", 0.03]], "structure_Å": "C1 0.00 0.00 2.66; H2 0.25 -0.10 3.72; H3 0.70 0.65 2.13; H4 -0.09 -0.97 2.16; Cl5 -1.63 0.80 2.59; Si(s) -1.89 0.93 0.02"}, "run_times": ["a search for a fragment's poses with the learned potential PET-MAD (101 atoms): 164 s on 16 vCPUs (AMD EPYC).", "relaxations with a learned potential, and not DFT (101 atoms): 13 s on one shared H100.", "rev-vdW-DF2 relaxation of a slab, 6 runs (96 to 101 atoms): 55 to 1,161 s each on 16 vCPUs (AMD EPYC, Intel Xeon).", "rev-vdW-DF2 single point on a slab, with a search for lower electronic states, 3 runs (96 to 101 atoms): 29 to 1,508 s each on 16 vCPUs (AMD EPYC, Intel Xeon).", "r²SCAN+rVV10 single point on a slab, with a search for lower electronic states, 2 runs (96 to 101 atoms): 116 to 809 s each on 16 vCPUs (AMD EPYC, Intel Xeon).", "optB88-vdW single point on a slab, with a search for lower electronic states, 2 runs (96 to 101 atoms): 31 to 183 s each on 16 vCPUs (AMD EPYC, Intel Xeon).", "RPBE single point on a slab, with a search for lower electronic states, 2 runs (96 to 101 atoms): 21 to 26 s each on 16 vCPUs (AMD EPYC).", "rev-vdW-DF2 force constants of an adsorbate by finite differences in the DFT code (101 atoms): 616 s on 16 vCPUs (AMD EPYC)."]}